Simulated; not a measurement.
{"formula": "K3TlNp2S6", "space_group": "C2/m", "property": "refractive index and optical absorption", "method": {"name": "r²SCAN+rVV10 by independent particles, moved to HSE06's gap, without excitons, local fields, phonons or spin–orbit coupling", "program": "dft", "known_error": "We have no test on magnets, and in our tests on 54 other crystals with direct gaps over 1.2 eV, it missed the refractive index measured below the gap by 3% on average."}, "notes": ["Spin–orbit coupling, which is left out, splits a partly filled f shell, and may change the gap and this spectrum markedly.", "The onsets share the error of HSE06's gap. We have no test on such magnets, and in our tests on four magnetic dioxides of actinides HSE06 missed the measured gap by 0.3 eV on average.", "The remaining notes are on the crystal's structure and ground state.", "A partly filled 5f shell has several states in r²SCAN, and a calculation can end in one that is up to 0.1 eV per atom above the lowest, with another gap and another ranking of the magnetic orders.", "The ground state's moments on neptunium are the spins alone, without the orbital moments that spin–orbit coupling brings. The real moments on neptunium, and their order, may be quite different, or they may vanish.", "r²SCAN puts the filled 5f levels of neptunium too high and the empty ones too low, so the real gap may be much wider than r²SCAN's.", "r²SCAN+rVV10 can choose the wrong magnetic order, or give one to a crystal that really has none."], "caution": "Some of these results are doubtful; see the notes after them.", "values": {"refractive_index_at_long_wavelengths": 2.36, "electronic_permittivity": 5.58, "refractive_index_at_589_nm": 2.55, "refractive_index_at_589_nm_by_polarisation": {"at 31° from c": 2.32, "at 17° from b": 2.54, "at 47° from a": 2.78}, "birefringence_at_long_wavelengths": 0.348, "birefringence_at_589_nm": 0.462, "abbe_number": null, "onset_of_direct_absorption_at_1_per_μm_eV": 1.72, "onset_above_band_gap_eV": 0.22, "onset_of_direct_absorption_at_10_per_μm_eV": 3.01, "direct_absorption_at_589_nm_per_μm": 5.4, "efficiency_of_an_ideal_solar_cell_0.5_μm_thick_by_direct_absorption_percent": 25.3}, "structure": {"cell": {"a": 18.527, "b": 4.124, "c": 8.832, "beta": 103.34}, "sites": [["K", "2a", 0, 0, 0], ["K", "4i", 0.3488, 0, 0.6591], ["Tl", "2c", 0, 0, 0.5], ["Np", "4i", 0.3306, 0, 0.1648], ["S", "4i", 0.176, 0, 0.6366], ["S", "4i", 0.1776, 0, 0.0552], ["S", "4i", 0.4717, 0, 0.2323]], "relaxed_in": "r²SCAN+rVV10", "starting_structure": "a calculated one from the Alexandria database"}, "ground_state": {"method": "r²SCAN+rVV10", "program": "dft", "energy_above_hull_meV_per_atom": 33, "magnetic_order": "antiferromagnetic"}, "notes_on_the_results": {"notes": ["Every transition is moved up by 0.80 eV, which makes the least direct gap 1.53 eV, as in HSE06. The band gap in HSE06 is 1.50 eV, and without phonons nothing is absorbed between the two.", "The transition across r²SCAN+rVV10's least direct gap is forbidden or nearly so: its Kane energy 2|p|²/m is under 0.01 eV. No transition at that point up to 3.0 eV higher has a mean Kane energy of 1 eV.", "Some polarisation reaches 1 per μm at 1.67 eV, and at 2.18 eV all of them do, a spread of 0.51 eV. The first polarisation lies at 10° from b and the last at 37° from c, 82° apart.", "Up to 9 eV, the mean ε₂, smoothed by 0.1 eV, has peaks of 1.4 at 2.4 eV, 6.9 at 5.5 eV, 6.3 at 6.2 eV and 5.1 at 7.8 eV.", "Light of 589 nm lies above the direct gap, so the index there is the real part of a complex one, which we haven't tested and which can change fast with the wavelength. The mean index doesn't rise from 656 nm to 486, where it is 2.67 and 2.54, so it has no Abbe number.", "Sunlight (AM1.5G) offers 29.1 mA/cm² above the band gap of 1.50 eV, of which a film 500 nm thick on a mirror, with no reflection at its front, absorbs 23.0. With only the radiative loss of a perfect absorber with that gap, a film's efficiency would be 25.3%. That is as uncertain as the absorption near the edge.", "The shift exceeds the gap that it corrects, so the strength of the absorption near the edge is uncertain. Where that absorption is strong, the index is uncertain too, even at long wavelengths. In a magnet one shift for all transitions is crude, and those within an ion's own shell, which colour many such crystals, are missing. With Tl and Np, spin–orbit coupling could lower the edge by anything from almost nothing to about 1.2 eV, and no value from this spectrum is corrected for that. If p, d or f levels of Tl and Np form a band edge, spin–orbit coupling mixes them, which can brighten a weak or forbidden transition, though not one that parity forbids, and can shrink the spread between polarisations. r²SCAN+rVV10 misplaces the f levels of Np, so the transitions from or to them are unreliable."]}, "run_times": {"this_property": ["HSE06 single point with band energies, 2 runs (24 atoms, 18 k-points, bands at 6 k-points, spin-polarised): 18 to 41 min each on 32 vCPUs (Intel Xeon).", "PBEsol+U single point, 2 runs (24 atoms, 6 k-points, spin-polarised): 36 s to 7.2 min each on 4 vCPUs (Intel Xeon).", "PBEsol+U search for the lowest filling of the orbitals (24 atoms, 6 k-points, spin-polarised, light settings): 13 min on 4 vCPUs (Intel Xeon).", "r²SCAN+rVV10 single point with independent-particle optics, with its SCF unconverged (24 atoms, 72 k-points, 165 empty bands, spin-polarised): 6.0 min on 16 vCPUs (Intel Xeon).", "r²SCAN+rVV10 single point with independent-particle optics (24 atoms, 72 k-points, 165 empty bands, k·p interpolation between the k-points, spin-polarised): 50 min on 32 vCPUs (Intel Xeon).", "r²SCAN+rVV10 single point with independent-particle optics (24 atoms, 72 k-points, 1 k-point for the optics, 85 empty bands, spin-polarised): 14 min on 16 vCPUs (Intel Xeon).", "Together these used 65 vCPU-hours."]}}